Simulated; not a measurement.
{"formula": "MgZn2SeO6", "space_group": "C2/c", "property": "band gap", "method": {"name": "HSE06, without phonons or spin–orbit coupling, but for the values that name the coupling", "program": "dft", "known_error": "In our tests on 31 oxides and halides of Zn, Cd, Ga, In, Ge, Sn or Sb, HSE06's gap was nearly always narrower than the measured one, by 0.55 eV on average."}, "notes": ["HSE06's band edges were sought on its k-mesh, at points where the ground state's bands lie at or near their edges, and where its own levels pointed to a narrower gap. So a place that symmetry doesn't fix is usually taken from those bands, and is only rough.", "Coordinates of k are in the reciprocal axes of the conventional cell."], "structure": {"cell": {"a": 9.366, "b": 8.776, "c": 5.181, "beta": 96.34}, "sites": [["Mg", "4e", 0, 0.0852, 0.25], ["Zn", "8f", 0.1819, 0.4014, 0.2884], ["Se", "4e", 0, 0.74, 0.25], ["O", "8f", 0.1013, 0.2454, 0.059], ["O", "8f", 0.1094, 0.1019, 0.6278], ["O", "8f", 0.1204, 0.3985, 0.6408]], "relaxed_in": "r²SCAN", "starting_structure": "a calculated one from the Alexandria database"}, "values": {"band_gap_eV": 3.5, "gap_type": "indirect", "valence_top_at": "near k = (0, 0.33, 0.17)", "conduction_bottom_at": "Γ", "least_direct_gap_eV": 3.54, "least_direct_gap_at": "Γ", "band_gap_with_spin_orbit_eV": 3.51}, "ground_state": {"method": "r²SCAN", "program": "dft", "energy_above_hull_meV_per_atom": 79, "band_gap_eV": 2.22, "magnetic_order": "none"}, "notes_on_the_results": {"notes": ["The gap with spin–orbit coupling is HSE06's, plus the 0.01 eV that the coupling adds to the gap in r²SCAN on this structure."]}, "run_times": {"this_property": ["HSE06 single point with band energies (20 atoms, 54 k-points, bands at 7 k-points): 28 s on 16 vCPUs (AMD EPYC).", "r²SCAN+SOC single point with band energies (20 atoms, 48 k-points, with a search for the band edges over many further k-points): 27 s on 16 vCPUs (AMD EPYC).", "Together these used 15 vCPU-minutes.", "Of these, the runs added for a study of the band edges with spin–orbit coupling (methods run: r²SCAN+SOC) used 7.2 vCPU-minutes.", "A calculation may also rest on runs that weren't added for it."]}}